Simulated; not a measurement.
{"material": "amorphous Si₇₇K₂₃ oxide", "family": "silicate glasses and oxynitrides", "design": {"base": "Si", "second": "K", "second_percent": 23, "third": null, "third_percent": 0, "fourth": null, "fourth_percent": 0, "nitrogen": 0}, "nominal_atomic_percent": {"K": 8.66, "O": 62.34, "Si": 29.0}, "method": "One cell of this glass, which learned potentials quenched from the melt and DFT then relaxed. One cell's values scatter about the glass's. Springs kept the hot anions from pairing. So fast a quench leaves more disorder than a real glass has, and the composition may really crystallise or unmix. VASP then calculated the cells in r²SCAN+rVV10 at one k-point, without spin. A cell counts as relaxed if no force is over 0.15 eV/Å. A learned potential proposes how the ions follow a strain or a field, and directions in which it slides are pinned. That can leave one cell's modulus a fifth too high. The moduli are Voigt's averages, an upper bound. Neighbours are counted within 1.32 times the cation's usual distance to its three nearest anions, and their means are over the cations. The mean bond length averages each kind of bond's median. The formation energy is from the elements' crystals and molecules, whose runs had their own cutoff and k-meshes, with no correction. The electrons' responses are plain r²SCAN's. The spectrum is of independent electrons on a finer mesh, with the empty bands raised by HSE06's shift. Tauc's line is fitted where α is 30,000 to 200,000 per cm, and no gap is given where it ends well below the cells' lowest transitions. The index is at 633 nm, from ε∞ in a finite field, with that spectrum's dispersion.", "check_against_measurements": {"summary": "Against measurements on dense films and bulk glasses of oxides and oxynitrides, this method's mean error, and its root-mean-square error in a change, were: density 1% low and 5% (45 cases); Young's modulus 18% low and 21% (29 cases); index 1% high and 3% (34 cases); dielectric constant κ 3% low and 37% (76 cases); Tauc gap 13% low and 23% (31 cases, and 1 with no value). Over amorphous materials of all sorts, they were 1% high and 2% for 50 bond lengths, and 1% high and 13% for 53 coordination numbers. No formation energy or thermal conductivity was compared.", "properties": {"density": {"bar": "met", "least_change_taken_as_resolved": "12%"}, "Young's modulus": {"bar": "missed, with an error in a change of 21% (23% among films), against a bar of 11% and 64% for predicting no change", "least_change_taken_as_resolved": "26%"}, "refractive index": {"bar": "missed, with an error in a change of 4.1% among films, against a bar of 3.5% and 19% for predicting no change", "least_change_taken_as_resolved": "7%"}, "dielectric constant κ": {"bar": "missed, with an error in a change of 37% (45% among films), against a bar of 15% and 90% for predicting no change", "least_change_taken_as_resolved": "45%"}, "Tauc gap": {"bar": "missed, with an error in a change of 23%, against a bar of 9% and 39% for predicting no change", "least_change_taken_as_resolved": "26%"}, "mean bond length": {"bar": "missed, with an error in a change of 2.7% among films, against a bar of 2% and 22% for predicting no change", "least_change_taken_as_resolved": "4%"}, "mean coordination number": {"bar": "missed, with an error in a change of 13% (15% among films), against a bar of 10% and 69% for predicting no change", "least_change_taken_as_resolved": "17%"}}}, "atoms_in_the_cell": {"K": 10, "O": 63, "Si": 29}, "density_g_per_cm3": 2.16, "youngs_modulus_gpa": 38.493, "mean_coordination": 4.462, "mean_bond_length_angstrom": 2.014, "formation_energy_ev_per_atom": -2.842, "bulk_modulus_gpa": 21.975, "shear_modulus_gpa": 15.932, "failures": [], "structure_from_the_learned_potential": {"cubic_cell_side_angstrom": 11.88, "positions_angstrom": {"K": [[8.434, 1.587, 8.057], [6.824, 4.055, 4.831], [5.295, 0.42, 4.518], [7.833, 2.841, 0.994], [4.298, 1.969, 1.443], [9.465, 8.006, 9.719], [11.458, 10.413, 6.689], [1.143, 2.732, 1.453], [10.25, 0.454, 0.118], [6.016, 9.711, 0.149]], "O": [[1.481, 4.346, 6.369], [2.43, 10.192, 7.685], [10.436, 2.478, 1.688], [9.375, 2.376, 10.472], [1.865, 2.987, 8.55], [9.336, 6.606, 4.634], [3.962, 7.478, 3.542], [11.872, 2.179, 6.799], [4.781, 6.308, 1.301], [2.558, 10.662, 10.359], [8.492, 11.82, 3.593], [6.438, 4.267, 10.863], [6.586, 7.727, 2.411], [11.537, 8.803, 8.539], [1.119, 6.906, 7.289], [0.047, 6.238, 4.607], [6.752, 9.2, 7.666], [7.177, 6.403, 9.477], [0.623, 0.376, 5.019], [6.734, 6.712, 6.801], [5.942, 4.629, 8.281], [0.209, 7.73, 2.459], [8.861, 2.54, 3.89], [1.686, 8.298, 4.581], [7.342, 1.336, 5.68], [9.95, 0.84, 5.6], [3.761, 0.746, 9.11], [10.402, 4.668, 6.052], [2.989, 5.329, 8.231], [8.728, 8.598, 6.182], [4.089, 3.601, 9.904], [11.463, 2.558, 4.166], [2.923, 11.268, 5.262], [2.594, 7.912, 1.203], [2.26, 1.215, 11.534], [2.473, 1.867, 6.135], [2.127, 8.203, 9.387], [7.161, 6.524, 0.219], [3.802, 8.83, 5.862], [2.751, 1.36, 3.497], [4.873, 10.881, 6.912], [4.513, 9.436, 9.1], [1.947, 4.77, 10.605], [10.292, 4.627, 3.311], [6.447, 0.991, 2.276], [6.806, 4.954, 2.412], [4.79, 0.261, 11.171], [0.464, 6.329, 0.287], [6.11, 2.11, 9.441], [6.463, 10.301, 2.91], [0.109, 6.443, 9.631], [6.267, 11.433, 9.044], [8.056, 4.256, 7.27], [3.114, 6.293, 5.719], [8.613, 8.886, 3.556], [6.446, 8.573, 4.977], [9.032, 6.285, 7.871], [2.221, 5.843, 2.281], [8.962, 5.027, 10.792], [11.363, 4.197, 11.001], [10.975, 8.689, 4.69], [8.1, 11.147, 0.96], [10.329, 4.059, 8.642]], "Si": [[2.705, 4.153, 9.317], [2.15, 5.724, 6.894], [0.274, 7.745, 4.081], [5.654, 3.697, 9.549], [7.428, 11.618, 2.311], [9.959, 3.803, 10.248], [8.54, 1.129, 4.696], [5.621, 10.212, 8.18], [3.53, 6.865, 2.101], [9.419, 8.214, 4.762], [11.401, 1.513, 5.381], [6.987, 8.884, 3.451], [2.209, 0.826, 4.855], [7.303, 5.664, 7.951], [7.139, 8.235, 6.411], [1.262, 6.968, 1.498], [10.244, 2.997, 3.139], [3.156, 7.697, 4.929], [0.486, 5.431, 10.821], [10.498, 5.472, 4.651], [9.591, 4.834, 7.441], [2.868, 9.612, 9.17], [7.437, 5.566, 10.837], [1.476, 2.834, 6.978], [3.437, 10.307, 6.411], [3.128, 0.31, 10.628], [0.707, 7.665, 8.696], [5.3, 0.727, 9.669], [6.409, 6.265, 1.685]]}}, "structure_relaxed_by_dft": {"cubic_cell_side_angstrom": 11.939, "positions_angstrom": {"K": [[8.501, 1.628, 8.092], [6.869, 4.053, 4.868], [5.323, 0.422, 4.562], [7.863, 2.856, 1.008], [4.295, 1.877, 1.442], [9.584, 7.941, 9.875], [11.567, 10.42, 6.709], [1.144, 2.667, 1.5], [10.275, 0.484, 0.167], [6.025, 9.835, 0.158]], "O": [[1.48, 4.38, 6.397], [2.443, 10.249, 7.697], [10.471, 2.534, 1.708], [9.402, 2.412, 10.546], [1.869, 3.001, 8.568], [9.39, 6.642, 4.686], [3.977, 7.489, 3.591], [11.919, 2.206, 6.821], [4.817, 6.266, 1.381], [2.595, 10.731, 10.365], [8.533, 11.869, 3.622], [6.463, 4.278, 10.882], [6.599, 7.781, 2.397], [11.591, 8.835, 8.607], [1.102, 6.941, 7.333], [0.042, 6.268, 4.644], [6.782, 9.27, 7.661], [7.211, 6.436, 9.526], [0.617, 0.382, 5.054], [6.786, 6.768, 6.838], [5.968, 4.683, 8.306], [0.236, 7.737, 2.474], [8.907, 2.534, 3.923], [1.682, 8.323, 4.615], [7.383, 1.328, 5.716], [9.998, 0.837, 5.626], [3.784, 0.764, 9.097], [10.456, 4.708, 6.119], [2.968, 5.359, 8.282], [8.774, 8.66, 6.188], [4.111, 3.62, 9.909], [11.505, 2.552, 4.187], [2.926, 11.346, 5.283], [2.641, 7.907, 1.237], [2.291, 1.235, 11.532], [2.46, 1.894, 6.144], [2.148, 8.256, 9.408], [7.156, 6.527, 0.217], [3.812, 8.901, 5.865], [2.73, 1.373, 3.506], [4.89, 10.95, 6.918], [4.537, 9.492, 9.095], [1.947, 4.742, 10.655], [10.327, 4.644, 3.385], [6.478, 0.993, 2.321], [6.924, 5.009, 2.459], [4.821, 0.288, 11.163], [0.524, 6.338, 0.297], [6.133, 2.138, 9.422], [6.507, 10.348, 2.936], [0.154, 6.477, 9.7], [6.293, 11.504, 9.041], [8.101, 4.299, 7.33], [3.115, 6.351, 5.784], [8.654, 8.899, 3.551], [6.487, 8.602, 4.983], [9.08, 6.338, 7.921], [2.241, 5.847, 2.335], [8.987, 5.065, 10.852], [11.395, 4.251, 11.071], [11.024, 8.724, 4.681], [8.125, 11.213, 0.981], [10.368, 4.102, 8.713]], "Si": [[2.708, 4.16, 9.351], [2.14, 5.761, 6.94], [0.273, 7.769, 4.099], [5.678, 3.726, 9.557], [7.46, 11.675, 2.344], [9.995, 3.841, 10.319], [8.584, 1.121, 4.728], [5.646, 10.274, 8.181], [3.564, 6.858, 2.152], [9.464, 8.253, 4.772], [11.447, 1.517, 5.413], [7.024, 8.916, 3.456], [2.202, 0.839, 4.875], [7.341, 5.717, 7.992], [7.185, 8.286, 6.423], [1.301, 6.97, 1.525], [10.282, 3.022, 3.176], [3.161, 7.74, 4.968], [0.507, 5.445, 10.882], [10.549, 5.504, 4.712], [9.636, 4.88, 7.507], [2.89, 9.665, 9.182], [7.453, 5.585, 10.884], [1.467, 2.863, 6.995], [3.45, 10.375, 6.421], [3.156, 0.327, 10.621], [0.719, 7.704, 8.748], [5.329, 0.751, 9.654], [6.458, 6.291, 1.71]]}}, "run_times": ["melt and quench on the learned potential PET-MAD-S 1.6 (with VASP's single points, to correct its pressure), 6 runs (99 to 102 atoms): 3,376 to 7,270 s each on 4 vCPUs (AMD EPYC, Intel Xeon).", "r²SCAN+rVV10 relaxation in VASP, 6 runs (99 to 102 atoms): 261 to 1,187 s each on 16 vCPUs (AMD EPYC, Intel Xeon).", "r²SCAN response to a field in VASP, 4 runs (99 to 102 atoms): 767 to 3,184 s each on 16 vCPUs (AMD EPYC, Intel Xeon).", "r²SCAN+rVV10 force constants in VASP, 4 runs (99 to 102 atoms): 482 to 927 s each on 16 vCPUs (AMD EPYC, Intel Xeon).", "r²SCAN+rVV10 elastic constants in VASP, 6 runs (99 to 102 atoms): 742 to 1,034 s each on 16 vCPUs (AMD EPYC, Intel Xeon).", "HSE06 levels in VASP, 4 runs (99 to 102 atoms): 135 to 214 s each on 16 vCPUs (AMD EPYC, Intel Xeon).", "r²SCAN optical spectrum in VASP, 4 runs (99 to 102 atoms): 458 to 575 s each on 16 vCPUs (AMD EPYC, Intel Xeon).", "r²SCAN response to a field in VASP (again, by damped steps, as the Born charges had missed their sum rule) (102 atoms): 1,665 s on 16 vCPUs (Intel Xeon)."]}